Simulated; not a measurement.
{"series": "The Pd–Zr system: Hall coefficients", "what_changes": "the structure, and the share of Zr where the formulas differ", "about": "These values are gathered from the members' own records, and the series may have further members that aren't given here. A pair of members is compared in the methods that have both. The methods disagree on it if two put it in opposite orders, each by more than any stated margin, and it's otherwise too close to tell if one is within that margin. Signs are counted likewise. A percentage is null where the mean size is within the margin. Agreement between methods doesn't show that they're right.", "quantities": [{"quantity": "the mean weak-field Hall coefficient at 295 K, for equal mean free paths, in 1e-10 m³/C", "methods_and_checks": ["Plane-wave PAW DFT, on perfect crystals at zero pressure, some of which may really be disordered, or stable only at another pressure or temperature. The main method is r²SCAN. Every method takes the main one's 0 K lattice. The transport is semiclassical, and the scattering isn't calculated: all states are assumed to have equal paths. The mean is a third of the Hall tensor's trace, and is negative for electrons. Our Hall coefficients missed their lab check, which was fixed beforehand for equal paths. In 15 nonmagnetic compounds at room temperature, two of them silicides and none an aluminide, the main method's differed from the measured ones by a median 59%, with one sign wrong, and 5 of 14 elements' signs were wrong too. For equal times the compounds' differed by 57%, with no sign wrong. With the phonons' own scattering they differed by 39%, with no sign wrong, in the 14 that gave a value. Most of the measurements are of films or were read off figures, and three doubtful ones were left out. Other studies of three of our worst misses, which we looked for only afterwards, differ from those used by up to tenfold and lie nearer to ours, so these figures may overstate our errors up to twofold."], "members": [{"member": "ZrPd3 (P6_3/mmc)", "note": "For a field along at least one axis, the Hall coefficient's sign depends on the scattering.", "r²SCAN": 4.68, "PBEsol": 5.01, "LAK": 4.9, "HSE06": 4.68, "r²SCAN with spin–orbit coupling": 4.64}, {"member": "ZrPd2 (I4/mmm)", "note": "Its lattice has imaginary harmonic phonons at 295 K in PBEsol, of up to 2.8i meV. Whether the real crystal keeps this structure wasn't calculated. The mean Hall coefficient's sign depends on the scattering: r²SCAN's for equal paths is the opposite of that for equal times and the phonons' own scattering in r²SCAN and RPBE, and so may be wrong. In r²SCAN its bands' parts of the mean Hall coefficient for equal paths nearly cancel, so unequal scattering could change even its sign. In r²SCAN its ρλ differs 2.1-fold between directions, so a polycrystal's Hall coefficient can lie far from this mean.", "r²SCAN": 0.086, "PBEsol": 0.434, "LAK": -0.242, "HSE06": -0.22, "r²SCAN with spin–orbit coupling": 0.095}, {"member": "Zr3Pd4 (R-3)", "note": "In HSE06 the program warned of a possible lower state, with a gap or unpaired spins, though true metals can get that warning too. None was searched for. For a field along at least one axis, the Hall coefficient's sign depends on the scattering.", "r²SCAN": 3.98, "PBEsol": 3.56, "LAK": 4.03, "HSE06": 4.19, "r²SCAN with spin–orbit coupling": 4.08}, {"member": "ZrPd (Cmcm)", "note": "In HSE06 the program warned of a possible lower state, with a gap or unpaired spins, though true metals can get that warning too. None was searched for. Its lattice has imaginary harmonic phonons at 295 K in r²SCAN, PBEsol and RPBE, of up to 4i meV. Whether the real crystal keeps this structure wasn't calculated.", "r²SCAN": -2.13, "PBEsol": -2.21, "LAK": -2.31, "HSE06": -2.48, "r²SCAN with spin–orbit coupling": -2.15}, {"member": "Zr2Pd (I4/mmm)", "note": "In HSE06 the program warned of a possible lower state, with a gap or unpaired spins, though true metals can get that warning too. None was searched for.", "r²SCAN": 1.37, "PBEsol": 1.29, "LAK": 1.41, "HSE06": 1.57, "r²SCAN with spin–orbit coupling": 1.37}], "agreement": {"margin": 0.05, "all methods": {"on_each_member's_sign": {"agree": 4, "disagree": 1}, "on_each_pair's_order": {"agree": 10, "disagree": 0}}, "PBEsol against r²SCAN": {"on_each_member's_sign": {"agree": 5, "disagree": 0}, "on_each_pair's_order": {"agree": 10, "disagree": 0}, "mean_difference": 0.0196, "mean_absolute_difference_as_percent_of_the_mean_size": 10.3, "mean_absolute_difference_in_changes_between_members_as_percent_of_their_mean_size": 11.1}, "LAK against r²SCAN": {"on_each_member's_sign": {"agree": 4, "disagree": 1}, "on_each_pair's_order": {"agree": 10, "disagree": 0}, "mean_difference": -0.0396, "mean_absolute_difference_as_percent_of_the_mean_size": 6.7, "mean_absolute_difference_in_changes_between_members_as_percent_of_their_mean_size": 7.6}, "HSE06 against r²SCAN": {"on_each_member's_sign": {"agree": 4, "disagree": 1}, "on_each_pair's_order": {"agree": 10, "disagree": 0}, "mean_difference": -0.0492, "mean_absolute_difference_as_percent_of_the_mean_size": 8.7, "mean_absolute_difference_in_changes_between_members_as_percent_of_their_mean_size": 9.3}, "r²SCAN with spin–orbit coupling against r²SCAN": {"on_each_member's_sign": {"agree": 5, "disagree": 0}, "on_each_pair's_order": {"agree": 10, "disagree": 0}, "mean_difference": 0.0098, "mean_absolute_difference_as_percent_of_the_mean_size": 1.4, "mean_absolute_difference_in_changes_between_members_as_percent_of_their_mean_size": 1.8}}}, {"quantity": "the mean weak-field Hall coefficient at 295 K, for equal relaxation times, in 1e-10 m³/C", "methods_and_checks": ["Plane-wave PAW DFT, on perfect crystals at zero pressure, some of which may really be disordered, or stable only at another pressure or temperature. The main method is r²SCAN. Every method takes the main one's 0 K lattice. The transport is semiclassical, and the scattering isn't calculated: all states are assumed to have equal times. The mean is a third of the Hall tensor's trace, and is negative for electrons. Our Hall coefficients missed their lab check, which was fixed beforehand for equal paths. In 15 nonmagnetic compounds at room temperature, two of them silicides and none an aluminide, the main method's differed from the measured ones by a median 59%, with one sign wrong, and 5 of 14 elements' signs were wrong too. For equal times the compounds' differed by 57%, with no sign wrong. With the phonons' own scattering they differed by 39%, with no sign wrong, in the 14 that gave a value. Most of the measurements are of films or were read off figures, and three doubtful ones were left out. Other studies of three of our worst misses, which we looked for only afterwards, differ from those used by up to tenfold and lie nearer to ours, so these figures may overstate our errors up to twofold."], "members": [{"member": "ZrPd3 (P6_3/mmc)", "note": "For a field along at least one axis, the Hall coefficient's sign depends on the scattering.", "r²SCAN": 16.2, "PBEsol": 19.4, "LAK": 14.0, "HSE06": 13.5, "r²SCAN with spin–orbit coupling": 16.3}, {"member": "ZrPd2 (I4/mmm)", "note": "Its lattice has imaginary harmonic phonons at 295 K in PBEsol, of up to 2.8i meV. Whether the real crystal keeps this structure wasn't calculated. The mean Hall coefficient's sign depends on the scattering: r²SCAN's for equal paths is the opposite of that for equal times and the phonons' own scattering in r²SCAN and RPBE, and so may be wrong. In r²SCAN its bands' parts of the mean Hall coefficient for equal paths nearly cancel, so unequal scattering could change even its sign. In r²SCAN its ρλ differs 2.1-fold between directions, so a polycrystal's Hall coefficient can lie far from this mean.", "r²SCAN": -2.86, "PBEsol": -1.35, "LAK": -4.22, "HSE06": -3.71, "r²SCAN with spin–orbit coupling": -2.67}, {"member": "Zr3Pd4 (R-3)", "note": "In HSE06 the program warned of a possible lower state, with a gap or unpaired spins, though true metals can get that warning too. None was searched for. For a field along at least one axis, the Hall coefficient's sign depends on the scattering.", "r²SCAN": 1.18, "PBEsol": 1.33, "LAK": 1.1, "HSE06": 0.761, "r²SCAN with spin–orbit coupling": 1.33}, {"member": "ZrPd (Cmcm)", "note": "In HSE06 the program warned of a possible lower state, with a gap or unpaired spins, though true metals can get that warning too. None was searched for. Its lattice has imaginary harmonic phonons at 295 K in r²SCAN, PBEsol and RPBE, of up to 4i meV. Whether the real crystal keeps this structure wasn't calculated.", "r²SCAN": -3.45, "PBEsol": -3.11, "LAK": -3.88, "HSE06": -4.59, "r²SCAN with spin–orbit coupling": -3.41}, {"member": "Zr2Pd (I4/mmm)", "note": "In HSE06 the program warned of a possible lower state, with a gap or unpaired spins, though true metals can get that warning too. None was searched for.", "r²SCAN": 0.519, "PBEsol": 0.371, "LAK": 0.588, "HSE06": 0.765, "r²SCAN with spin–orbit coupling": 0.524}], "agreement": {"margin": 0.05, "all methods": {"on_each_member's_sign": {"agree": 5, "disagree": 0}, "on_each_pair's_order": {"agree": 8, "disagree": 1, "too_close_to_tell": 1}}, "PBEsol against r²SCAN": {"on_each_member's_sign": {"agree": 5, "disagree": 0}, "on_each_pair's_order": {"agree": 10, "disagree": 0}, "mean_difference": 1.01, "mean_absolute_difference_as_percent_of_the_mean_size": 22.1, "mean_absolute_difference_in_changes_between_members_as_percent_of_their_mean_size": 18.6}, "LAK against r²SCAN": {"on_each_member's_sign": {"agree": 5, "disagree": 0}, "on_each_pair's_order": {"agree": 9, "disagree": 1}, "mean_difference": -0.8, "mean_absolute_difference_as_percent_of_the_mean_size": 17.1, "mean_absolute_difference_in_changes_between_members_as_percent_of_their_mean_size": 13.4}, "HSE06 against r²SCAN": {"on_each_member's_sign": {"agree": 5, "disagree": 0}, "on_each_pair's_order": {"agree": 9, "disagree": 0, "too_close_to_tell": 1}, "mean_difference": -0.973, "mean_absolute_difference_as_percent_of_the_mean_size": 22.1, "mean_absolute_difference_in_changes_between_members_as_percent_of_their_mean_size": 15.3}, "r²SCAN with spin–orbit coupling against r²SCAN": {"on_each_member's_sign": {"agree": 5, "disagree": 0}, "on_each_pair's_order": {"agree": 10, "disagree": 0}, "mean_difference": 0.097, "mean_absolute_difference_as_percent_of_the_mean_size": 2.0, "mean_absolute_difference_in_changes_between_members_as_percent_of_their_mean_size": 1.1}}}, {"quantity": "the transverse magnetoresistance at 295 K, in 10 T and for a path of 10 nm, in %", "methods_and_checks": ["Plane-wave PAW DFT, on perfect crystals at zero pressure, some of which may really be disordered, or stable only at another pressure or temperature. The main method is r²SCAN. Every method takes the main one's 0 K lattice. The transport is semiclassical, and the scattering isn't calculated: all states are assumed to have equal paths. It's a mean over three axes at right angles, and has no lab check."], "members": [{"member": "ZrPd3 (P6_3/mmc)", "r²SCAN": 0.79, "PBEsol": 0.78, "LAK": 0.78, "HSE06": 0.77, "r²SCAN with spin–orbit coupling": 0.79}, {"member": "ZrPd2 (I4/mmm)", "note": "Its lattice has imaginary harmonic phonons at 295 K in PBEsol, of up to 2.8i meV. Whether the real crystal keeps this structure wasn't calculated. In r²SCAN, PBEsol and LAK the program warned that the magnetoresistance hadn't converged for some directions of the field.", "r²SCAN": 1.1, "PBEsol": 0.98, "LAK": 1.1, "HSE06": 1.1, "r²SCAN with spin–orbit coupling": 1.0}, {"member": "Zr3Pd4 (R-3)", "note": "In HSE06 the program warned of a possible lower state, with a gap or unpaired spins, though true metals can get that warning too. None was searched for.", "r²SCAN": 3.0, "PBEsol": 3.1, "LAK": 2.9, "HSE06": 2.7, "r²SCAN with spin–orbit coupling": 2.8}, {"member": "ZrPd (Cmcm)", "note": "In HSE06 the program warned of a possible lower state, with a gap or unpaired spins, though true metals can get that warning too. None was searched for. Its lattice has imaginary harmonic phonons at 295 K in r²SCAN, PBEsol and RPBE, of up to 4i meV. Whether the real crystal keeps this structure wasn't calculated.", "r²SCAN": 1.1, "PBEsol": 1.3, "LAK": 1.1, "HSE06": 0.99, "r²SCAN with spin–orbit coupling": 1.1}, {"member": "Zr2Pd (I4/mmm)", "note": "In HSE06 the program warned of a possible lower state, with a gap or unpaired spins, though true metals can get that warning too. None was searched for.", "r²SCAN": 0.64, "PBEsol": 0.71, "LAK": 0.61, "HSE06": 0.56, "r²SCAN with spin–orbit coupling": 0.64}], "agreement": {"margin": 0.01, "all methods": {"on_each_member's_sign": {"agree": 5, "disagree": 0}, "on_each_pair's_order": {"agree": 9, "disagree": 1}}, "PBEsol against r²SCAN": {"on_each_member's_sign": {"agree": 5, "disagree": 0}, "on_each_pair's_order": {"agree": 9, "disagree": 0, "too_close_to_tell": 1}, "mean_difference": 0.048, "mean_absolute_difference_as_percent_of_the_mean_size": 7.5, "mean_absolute_difference_in_changes_between_members_as_percent_of_their_mean_size": 14.9}, "LAK against r²SCAN": {"on_each_member's_sign": {"agree": 5, "disagree": 0}, "on_each_pair's_order": {"agree": 9, "disagree": 0, "too_close_to_tell": 1}, "mean_difference": -0.028, "mean_absolute_difference_as_percent_of_the_mean_size": 2.1, "mean_absolute_difference_in_changes_between_members_as_percent_of_their_mean_size": 4.6}, "HSE06 against r²SCAN": {"on_each_member's_sign": {"agree": 5, "disagree": 0}, "on_each_pair's_order": {"agree": 9, "disagree": 0, "too_close_to_tell": 1}, "mean_difference": -0.102, "mean_absolute_difference_as_percent_of_the_mean_size": 7.7, "mean_absolute_difference_in_changes_between_members_as_percent_of_their_mean_size": 13.7}, "r²SCAN with spin–orbit coupling against r²SCAN": {"on_each_member's_sign": {"agree": 5, "disagree": 0}, "on_each_pair's_order": {"agree": 9, "disagree": 0, "too_close_to_tell": 1}, "mean_difference": -0.06, "mean_absolute_difference_as_percent_of_the_mean_size": 4.5, "mean_absolute_difference_in_changes_between_members_as_percent_of_their_mean_size": 9.9}}}, {"quantity": "the mean weak-field Hall coefficient at 295 K, for the phonons' own scattering, in 1e-10 m³/C", "methods_and_checks": ["Plane-wave PAW DFT, on perfect crystals at zero pressure, some of which may really be disordered, or stable only at another pressure or temperature. The main method is r²SCAN. The linearised Boltzmann equation was solved at 295 K, at each functional's own 0 K lattice and without spin–orbit coupling, with harmonic phonons and their couplings from density-functional perturbation theory. It leaves out thermal expansion, anharmonicity, defects and all other scattering. The mean is a third of the Hall tensor's trace, and is negative for electrons. Our Hall coefficients missed their lab check, which was fixed beforehand for equal paths. In 15 nonmagnetic compounds at room temperature, two of them silicides and none an aluminide, the main method's differed from the measured ones by a median 59%, with one sign wrong, and 5 of 14 elements' signs were wrong too. For equal times the compounds' differed by 57%, with no sign wrong. With the phonons' own scattering they differed by 39%, with no sign wrong, in the 14 that gave a value. Most of the measurements are of films or were read off figures, and three doubtful ones were left out. Other studies of three of our worst misses, which we looked for only afterwards, differ from those used by up to tenfold and lie nearer to ours, so these figures may overstate our errors up to twofold."], "members": [{"member": "ZrPd2 (I4/mmm)", "note": "Its lattice has imaginary harmonic phonons at 295 K in PBEsol, of up to 2.8i meV. Whether the real crystal keeps this structure wasn't calculated. In r²SCAN its ρλ differs 2.1-fold between directions, so a polycrystal's Hall coefficient can lie far from this mean. There's no value in PBEsol.", "r²SCAN": -1.52, "RPBE": -1.52}, {"member": "ZrPd (Cmcm)", "note": "In HSE06 the program warned of a possible lower state, with a gap or unpaired spins, though true metals can get that warning too. None was searched for. Its lattice has imaginary harmonic phonons at 295 K in r²SCAN, PBEsol and RPBE, of up to 4i meV. Whether the real crystal keeps this structure wasn't calculated. There's no value in r²SCAN, PBEsol and RPBE."}, {"member": "Zr2Pd (I4/mmm)", "note": "In HSE06 the program warned of a possible lower state, with a gap or unpaired spins, though true metals can get that warning too. None was searched for.", "r²SCAN": 0.79, "PBEsol": 0.841, "RPBE": 0.686}], "agreement": {"margin": 0.05, "all methods": {"on_each_member's_sign": {"agree": 2, "disagree": 0}, "on_each_pair's_order": {"agree": 1, "disagree": 0}}, "RPBE against r²SCAN": {"on_each_member's_sign": {"agree": 2, "disagree": 0}, "on_each_pair's_order": {"agree": 1, "disagree": 0}, "mean_difference": -0.052, "mean_absolute_difference_as_percent_of_the_mean_size": 4.5, "mean_absolute_difference_in_changes_between_members_as_percent_of_their_mean_size": 4.5}}}]}